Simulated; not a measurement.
{"formula": "Ba2CaB6O12", "space_group": "R-3", "property": "Seebeck coefficient against doping and temperature", "of": {"carriers": "holes"}, "method": {"name": "Boltzmann equation at a constant relaxation time, on HSE06's bands with spin–orbit coupling, as our own script fitted them to its levels and r²SCAN's", "program": "The DFT code and BoltzTraP2 26.3.1"}, "notes": ["BoltzTraP2 interpolated the bands from 135 k-points that symmetry leaves distinct, and misses further points near the edges by about 1 meV.", "Each mass is that of one parabolic band with as many holes and the same conductivity or Seebeck coefficient.", "The values without an axis are for grains of all orientations side by side.", "While one sign of carrier conducts, the coefficient depends on how the relaxation time changes with energy, and not on its length. The second set of values has scattering in proportion to the density of states, which in doped crystals missed measurements by more, nearly always falling short, and sometimes had the wrong sign.", "The highest power factor is sought among the dopings of 10¹⁷ to 10²¹ per cm³ that give the coefficient the carriers' own sign, and leave the Fermi level within 0.5 eV of the gap.", "Doping only moves the Fermi level in the static crystal's bands, which is crude at 10²¹ per cm³. Phonon drag and polarons are left out, and whether the crystal can be so doped or so heated isn't calculated.", "The remaining notes are on the crystal's structure and ground state.", "The gap in r²SCAN is typically 20 to 30% too narrow, by our tests."], "caution": "Some of these results are doubtful; see the notes after them.", "structure": {"cell": {"a": 7.174, "c": 17.61}, "sites": [["Ba", "6c", 0, 0, 0.2084], ["Ca", "3a", 0, 0, 0], ["B", "18f", 0.0462, 0.218, 0.5839], ["O", "18f", 0.0009, 0.25, 0.9131], ["O", "18f", 0.0442, 0.2104, 0.4142]], "relaxed_in": "r²SCAN", "starting_structure": "a measured one from the Crystallography Open Database"}, "values": {"net_doping_per_cm3": [1e+18, 1e+19, 1e+20, 1e+21], "seebeck_coefficient_microvolt_per_K": {"300 K": [726, 528, 329, 127], "600 K": [763, 564, 365, 162], "900 K": [783, 585, 386, 184]}, "seebeck_coefficient_with_scattering_by_density_of_states_microvolt_per_K": {"300 K": [718, 519, 321, 122], "600 K": [760, 561, 362, 160], "900 K": [780, 582, 383, 181]}, "seebeck_coefficient_by_axis_microvolt_per_K": {"a": {"300 K": [726, 528, 329, 127], "600 K": [763, 564, 365, 162], "900 K": [783, 585, 386, 184]}, "c": {"300 K": [730, 531, 332, 126], "600 K": [762, 564, 364, 160], "900 K": [790, 592, 393, 193]}}, "conductivity_over_relaxation_time_1e18_per_ohm_m_s": {"300 K": [0.0096, 0.096, 0.96, 8.9], "600 K": [0.0075, 0.075, 0.74, 6.8], "900 K": [0.0057, 0.057, 0.57, 5.2]}, "conductivity_over_relaxation_time_by_axis_1e18_per_ohm_m_s": {"a": {"300 K": [0.014, 0.14, 1.4, 13], "600 K": [0.011, 0.11, 1.1, 9.7], "900 K": [0.0082, 0.082, 0.81, 7.4]}, "c": {"300 K": [0.0013, 0.013, 0.13, 1.2], "600 K": [0.001, 0.01, 0.1, 0.91], "900 K": [0.00078, 0.0078, 0.078, 0.71]}}, "fermi_level_below_the_valence_band_top_eV": {"300 K": [-0.17, -0.11, -0.05, 0.03], "600 K": [-0.38, -0.26, -0.14, 0.0], "900 K": [-0.6, -0.42, -0.24, -0.05]}, "conductivity_mass_in_electron_masses": {"300 K": [2.9, 2.9, 2.9, 3.2], "600 K": [3.8, 3.8, 3.8, 4.2], "900 K": [4.9, 4.9, 5.0, 5.5]}, "seebeck_mass_in_electron_masses": {"300 K": [6.1, 6.1, 5.9, 4.8], "600 K": [4.0, 4.0, 4.0, 3.4], "900 K": [3.1, 3.1, 3.1, 2.8]}, "highest_power_factor_over_relaxation_time_1e10_W_per_m_K2_s": {"300 K": 17, "600 K": 18, "900 K": 18}, "doping_at_that_power_factor_per_cm3": {"300 K": 5e+20, "600 K": 7e+20, "900 K": 9e+20}, "seebeck_coefficient_at_that_power_factor_microvolt_per_K": {"300 K": 185, "600 K": 196, "900 K": 198}, "gap_of_these_bands_eV": 6.83}, "ground_state": {"method": "r²SCAN", "program": "dft", "energy_above_hull_meV_per_atom": 0, "magnetic_order": "none"}, "notes_on_the_results": {"notes": ["The bands are r²SCAN's, corrected by a fit to HSE06's own levels at 34 k-points. Near the edges the fit misses a point that is left out of it by about 4 meV, on average.", "The bands have a gap of 6.83 eV, against a gap of 5.71 eV in r²SCAN with spin–orbit coupling.", "Within 0.3 eV of their top, the valence bands have maxima at a point near k = (0.63, −0.37, 0.4) (2 valleys), at a point near k = (0.53, −0.08, 0.07) (6 valleys, 0.20 eV lower) and at the zone-boundary point k = (0, 0, 1.5) (one valley, 0.24 eV lower). Here k is in the reciprocal axes of the conventional cell. Valleys with a barrier of under 15 meV between them count as one."], "on_the_method": {"known_error": "In our only tests with gaps over 1 eV in r²SCAN, on three oxides and TiCoSb, whose gaps reach 2.2 eV, it fell short of all 14 measured coefficients, typically by a third."}}, "run_times": {"this_property": ["r²SCAN+SOC single point with band energies, 4 runs (21 atoms, 50 k-points): from 10 s (bands at 4 k-points) to 49 s (bands at 117 k-points) on 16 vCPUs (AMD EPYC), summing to 93 s.", "Gaussian-process model of a hybrid's correction to the bands, 3 runs: 1 to 2 s each on 4 vCPUs (Intel Xeon), summing to 4 s.", "HSE06+SOC single point with band energies, 2 runs (21 atoms, 16 k-points, light settings): 1.7 min (bands at 12 k-points) and 2.5 min (bands at 18 k-points) on 16 vCPUs (AMD EPYC).", "BoltzTraP2, band interpolation and Boltzmann transport (21 atoms, 13 bands, 135 irreducible k-points): 6 s on 4 vCPUs (Intel Xeon).", "BoltzTraP2, band interpolation and search for valleys (21 atoms, 13 bands, 135 irreducible k-points): 2 s on 4 vCPUs (Intel Xeon).", "Together these used 93 vCPU-minutes."]}}